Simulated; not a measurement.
{"material": "amorphous Si₂₃Ag₂₀S₅₇", "nominal_atomic_percent": {"Ag": 20.0, "S": 57.0, "Si": 23.0}, "how_its_cells_were_made": "The learned potential PET-MAD-S 1.6 cooled 6 melts of about 100 atoms (starting temperature 1700 to 1900 K) at 18 to 21 K/ps, under 1 GPa and with its pressure corrected to DFT's, to 45% of their starting temperature, and then to 300 K in a few ps. VASP, in r²SCAN+rVV10 without spin, then relaxed each glass's atoms and volume at 0 K. The melts were cooled under a load, which was chosen to bring six trial glasses near their measured densities. So fast a quench leaves more disorder than a real glass has, and the composition may really crystallise or unmix.", "cell": "Number 6 of 6. One cell's values scatter about the glass's.", "atoms_in_the_cell": {"Ag": 20, "S": 57, "Si": 23}, "structure": {"method": "A learned potential's quench, last relaxed in r²SCAN+rVV10 by our DFT code.", "cubic_cell_side_angstrom": 12.918, "positions_angstrom": {"Ag": [[8.5, 0.56, 5.46], [3.22, 11.72, 3.72], [1.5, 7.31, 6.79], [5.69, 3.17, 5.42], [8.48, 8.84, 9.48], [11.89, 12.28, 8.44], [9.43, 9.15, 6.83], [10.45, 1.84, 7.38], [0.69, 3.08, 7.39], [10.64, 2.12, 11.88], [2.95, 4.5, 12.9], [4.87, 0.76, 1.99], [5.07, 4.03, 8.89], [5.64, 9.8, 9.54], [0.26, 10.7, 5.99], [9.81, 10.73, 3.33], [2.9, 7.77, 12.46], [12.34, 4.29, 1.35], [3.73, 6.61, 8.44], [8.94, 5.31, 1.13]], "S": [[5.81, 0.52, 12.65], [12.88, 0.45, 12.55], [7.5, 4.0, 3.68], [9.59, 1.5, 9.65], [0.62, 1.28, 9.21], [11.53, 7.86, 1.76], [8.37, 10.98, 5.4], [12.61, 0.15, 2.9], [6.47, 7.11, 2.52], [2.38, 9.6, 6.89], [4.32, 5.67, 11.02], [1.63, 6.27, 1.22], [8.0, 6.43, 8.78], [7.22, 1.98, 7.08], [4.09, 1.73, 8.14], [7.19, 9.58, 11.58], [9.12, 12.31, 11.95], [11.49, 0.05, 5.99], [11.33, 9.38, 4.99], [8.64, 2.61, 0.64], [12.68, 3.77, 11.73], [2.9, 1.99, 11.35], [9.63, 11.02, 8.7], [8.63, 6.89, 5.7], [5.92, 8.87, 7.04], [10.72, 4.75, 9.28], [3.37, 8.59, 9.99], [6.54, 12.46, 9.6], [5.07, 12.02, 6.44], [3.36, 8.03, 4.01], [0.03, 10.02, 9.2], [4.01, 1.65, 4.21], [0.48, 6.6, 4.5], [1.29, 5.29, 8.3], [7.12, 0.42, 3.01], [8.39, 9.37, 1.44], [10.91, 11.17, 1.11], [0.15, 6.95, 10.9], [10.39, 8.76, 11.47], [4.76, 9.14, 0.72], [10.64, 5.28, 2.91], [10.18, 4.1, 6.29], [0.82, 9.81, 12.49], [11.41, 7.36, 7.63], [3.13, 11.72, 9.94], [1.66, 2.76, 1.69], [0.62, 2.82, 4.92], [3.37, 4.79, 3.99], [0.94, 9.81, 2.84], [6.99, 3.47, 10.84], [10.04, 1.98, 3.71], [7.57, 6.45, 12.38], [1.9, 12.56, 5.71], [5.48, 3.87, 0.84], [5.47, 10.46, 3.67], [5.32, 5.55, 6.75], [2.84, 12.35, 1.27]], "Si": [[2.2, 9.98, 8.95], [6.36, 10.51, 5.65], [5.94, 0.51, 7.79], [9.17, 10.26, 12.56], [12.46, 8.97, 11.02], [6.92, 6.9, 6.97], [6.01, 5.01, 11.99], [6.79, 8.28, 0.52], [12.38, 6.05, 9.07], [0.76, 2.01, 11.33], [9.79, 5.9, 7.55], [2.74, 0.84, 9.55], [12.5, 8.34, 3.6], [2.44, 2.92, 3.71], [8.74, 12.51, 9.85], [8.17, 2.16, 2.71], [0.29, 0.66, 4.88], [12.42, 9.71, 1.26], [6.64, 2.38, 12.68], [1.17, 0.65, 1.45], [2.21, 6.41, 3.2], [4.99, 8.53, 2.77], [9.61, 4.03, 4.22]]}}, "density": {"method": "The volume that VASP's r²SCAN+rVV10 gave after the learned potential's quench.", "known_error": "It was about 4% under the measured density in 32 chalcogenide glasses and films.", "g_per_cm3": 3.57}, "thermal_conductivity": {"method": "Calculated by the harmonic theory of Allen and Feldman, in r²SCAN+rVV10 without spin, by our plane-wave PAW DFT code. That relaxed the cell's atoms again at its volume, to 0.003 eV/Å, and found its force constants by perturbation theory, at 420 eV and Γ. They were interpolated to 4×4×4 wavevectors. The long-ranged forces of the Born charges are left out in this cell, where the filled and empty levels at that k-point, which may be a defect's, lie within 0.5 eV, and the levels there are smeared by 0.05 eV. A mode's diffusivity sums its couplings to the others by the heat flux, and we gave that sum's delta function a Gaussian's standard deviation of 0.68 meV, which is four spacings of the lower half of the modes. The modes have Bose–Einstein statistics, and the structure is frozen at every temperature. Anharmonicity, the long free paths of sound waves, any electrons' heat and a film's interfaces are left out.", "known_error": "It usually reads low, and it failed its check on changes. For about 35 chalcogenide glasses and films at room temperature, it gave a median of about 0.75 of the measured value, and 0.6 to 1.15 for eight in ten. Most bulk selenides read about 0.7, as did Ge₂Sb₂Te₅, the best-measured film, while one laboratory's films and two Te-rich glasses mostly read high. It followed the changes among bulk Ge–Ga–Se glasses, but among like tellurides it did worse than assuming none. Other temperatures are unchecked, and many such glasses soften or crystallise below 600 K.", "at_300_k_w_per_m_k": 0.266, "along_x_y_and_z_at_300_k_w_per_m_k": [0.273, 0.248, 0.276], "by_temperature_w_per_m_k": {"100 K": 0.2, "150 K": 0.233, "200 K": 0.25, "250 K": 0.26, "300 K": 0.266, "400 K": 0.273, "500 K": 0.276, "600 K": 0.278}}, "run_times": ["r²SCAN+rVV10 relaxation, perturbation theory and Allen–Feldman sums in our DFT code (100 atoms): 544 s on 16 vCPUs (AMD EPYC)."]}